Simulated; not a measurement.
{"formula": "Rb3NaTe2", "space_group": "Ibam", "property": "Bader charges", "method": {"name": "r²SCAN+rVV10, with Bader's analysis of the density", "program": "our DFT code", "known_error": "In our tests on over 100 crystals, our DFT code's and VASP's mean charges of an element differed by 0.01 e in the median, and by about 0.3 e at most, in perchlorates, where our DFT code's match a calculation with all the electrons."}, "notes": ["Sites are numbered by element in the order of the structure's list, and are given only where an element's atoms differ by 0.05 e or more.", "A Bader charge is not an oxidation state: in a salt it's usually smaller, and in an alloy it also counts how the atoms share the space.", "Our own script averages the atoms' charges, and gives any maximum of the density on a bond between two like atoms of a non-metal or metalloid to those atoms.", "The values leave out spin–orbit coupling.", "The remaining notes are on the crystal's structure and ground state.", "The gap in r²SCAN+rVV10 is typically 20 to 30% too narrow, by our tests.", "With spin–orbit coupling a gap in r²SCAN+rVV10 is usually too narrow, so it needn't be nearer the real one than the gap without."], "structure": {"cell": {"a": 7.969, "b": 17.207, "c": 7.384}, "sites": [["Rb", "4a", 0, 0, 0.25], ["Rb", "8j", 0.2246, 0.322, 0], ["Na", "4b", 0.5, 0, 0.25], ["Te", "8j", 0.2152, 0.6141, 0]], "relaxed_in": "r²SCAN+rVV10", "starting_structure": "a calculated one from the Alexandria database"}, "values": {"mean_charges_e": {"Rb": 0.76, "Na": 0.81, "Te": -1.54}, "charges_of_unlike_sites_e": {"Rb1": 0.72, "Rb2": 0.78}, "mean_basin_volumes_Å3": {"Rb": 33.0, "Na": 11.3, "Te": 69.3}}, "ground_state": {"method": "r²SCAN+rVV10", "program": "our DFT code", "energy_above_hull_meV_per_atom": 42, "magnetic_order": "none"}, "run_times": {"this_property": ["Our DFT code, r²SCAN+rVV10 single point with Bader charges (12 atoms, 75 k-points): 76 s on 4 vCPUs (Intel Xeon)."]}}